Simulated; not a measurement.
{"formula": "HgCd5O6", "space_group": "C2/m", "property": "orbital make-up of the electronic states", "method": {"name": "r²SCAN, with Löwdin's projections of the states", "program": "our DFT code", "known_error": "In our tests on 61 crystals, our DFT code and VASP agreed within 0.05 eV on a centre and 1 point on a share nine times in ten, but another choice of orbitals often changes a share by 10 to 60% of itself, and typically moves a centre by 0.1 eV, or by 0.3 for an early metal's d and 0.7 for a metal's p."}, "notes": ["Our DFT code projects the states on free atoms' orbitals, made orthogonal by Löwdin's method, and our own script averages over energy, so counts and shares are approximate.", "A shell's centre is the mean energy of the middle 80% of its filled states, over all its element's atoms, and its marks are the means around their 10% and 90% points. Its count includes its share of the bonds, so a formally empty shell has one too.", "What a shell has below the lowest energy that is counted, as in the 2s bands of N, O and F, is left out, so its count can be short.", "In our tests against measurement (in arXiv:1505.05245 and arXiv:2007.11150), r²SCAN put the d states of Zn and Cd 1.6 to 3.2 eV too high.", "Energies are from the Fermi level, and states are counted down to −12 eV, or −17 for Hg 5d and Cd 4d. A shell may have gaps between its marks, so its centre is a mean and needn't be a level. Weight in a distant band can pull a mark far out, and the centre too.", "Densities of states are of both spins, and are converged to about 5%, except beside narrow peaks and in dips. Those at the Fermi level are averaged over about 0.1 eV, so beside a steep edge they take in its tail.", "The rest of the states lies in shells that aren't named, such as most elements' outer s, or in no orbital, as between the atoms. Most metals' empty p shells aren't projected on, so their neighbours' counts and shares take in part of that weight.", "These states are calculated without spin–orbit coupling, which would split Hg 5d."], "caution": "Some of these results are doubtful; see the notes after them.", "structure": {"cell": {"a": 5.806, "b": 10.03, "c": 5.803, "beta": 109.75}, "sites": [["Hg", "2a", 0, 0, 0], ["Cd", "2d", 0, 0.5, 0.5], ["Cd", "4g", 0, 0.3334, 0], ["Cd", "4h", 0, 0.1653, 0.5], ["O", "4i", 0.2578, 0, 0.742], ["O", "8j", 0.2458, 0.3292, 0.7473]], "relaxed_in": "r²SCAN", "starting_structure": "a calculated one from the Alexandria database"}, "values": {"filled_shells": {"Hg 5d": {"electrons_per_atom": 9.9, "centre_eV": -5.38, "lower_mark_eV": -6.3, "upper_mark_eV": -2.9}, "Cd 4d": {"electrons_per_atom": 9.9, "centre_eV": -6.94, "lower_mark_eV": -7.5, "upper_mark_eV": -5.5}, "O 2p": {"electrons_per_atom": 5.3, "centre_eV": -2.33, "lower_mark_eV": -6.0, "upper_mark_eV": -0.5}}, "states_at_the_fermi_level_per_eV_per_atom": 0.046, "mean_states_per_eV_per_atom_in_ranges_from_the_fermi_level": {"−1.5 to 0 eV": 0.71, "−0.3 to 0 eV": 0.52, "0 to 0.3 eV": 0.008, "0 to 1.5 eV": 0.015}, "shares_at_the_fermi_level_percent": {"O 2p": 81, "Hg 5d": 8, "Cd 4d": 8, "the rest": 3}, "states_at_the_fermi_level_per_eV_per_atom_of_its_element": {"Hg 5d": 0.045, "Cd 4d": 0.009, "O 2p": 0.075}}, "ground_state": {"method": "r²SCAN", "program": "our DFT code", "energy_above_hull_meV_per_atom": 39, "magnetic_order": "none"}, "notes_on_the_results": {"notes": ["Averaged over about 0.1 eV, the curve that gives the ranges' means has 0.170 at its own Fermi level, so the figures at the Fermi level depend much on how the states are smeared and sampled.", "Within 1.5 eV of the Fermi level the density of states, per eV and atom and averaged over about 0.1 eV, is highest (1.00) at the lower end of that range. Within 1.5 eV of the Fermi level it is lowest (0.008) at +0.20 eV.", "The remaining notes are on the crystal's structure and ground state.", "The ground state's bands, in r²SCAN, touch or overlap only slightly, and that functional can close a real gap."]}, "run_times": {"this_property": ["Our DFT code, r²SCAN single point with density of states (12 atoms, 448 k-points, 2,352-point k-mesh for the density of states): 40 s on 16 vCPUs (AMD EPYC)."]}}